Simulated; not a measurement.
{"formula": "Sc4Ni2In5", "space_group": "P2/m", "property": "optical response and colour of a metal", "method": {"name": "r²SCAN", "program": "dft", "known_error": "In our tests on 21 metals, its reflectance near 633 nm missed the measured one by 4 percentage points in the median, but by 19 to 28 in copper, TiN and AuAl₂, and in an earlier test by 38 in VN."}, "notes": ["The spectrum is that of independent particles, without local fields or spin–orbit coupling. The free electrons' damping isn't calculated, but taken as 0.1 eV. The transitions between bands are smeared by 0.1 eV, and their lifetimes, which would smooth peaks and dips, are left out.", "A reflectance is a flat surface's at normal incidence, and the colour is that of its mirror reflection in daylight. They and ε are means over polarisations. The film is free-standing and has that mean ε, and the sunlight is AM1.5G. The sphere is far smaller than the wavelength, and a value for a range is a mean over photon energy. The dip is the lowest clear local minimum from 390 to 750 nm, and its place is only rough.", "The lowest plasmon is taken as the first energy at which ε₁ rises through zero with an ε₂ under 2, or under 5 if that zero is sharp. The strongest peak of energy loss can lie far higher. Over 8 eV ε₁ often grazes zero, so the plasmon can be many eV wide, and another zero could have counted. Its energy hasn't been tested against measurement."], "values": {"unscreened_plasma_energy_of_free_electrons_eV": 4.15, "least_unscreened_plasma_energy_over_polarisations_eV": 2.91, "polarisation_of_plasmon_and_onset": "in the direction in which the crystal conducts best", "lowest_plasmon_eV": 12.96, "interband_onset_eV": null, "reflectance_percent": {"450 nm": 48, "550 nm": 51, "633 nm": 55, "650 nm": 56}, "permittivity_at_633_nm": {"ε1": -2.5, "ε2": 16}, "dip_in_reflectance": {"wavelength_nm": 440, "reflectance_percent": 48}, "interband_ε2": {"0.5 eV": 79, "0.75 eV": 41, "1 eV": 31, "1.25 eV": 27, "1.5 eV": 23, "2 eV": 16, "3 eV": 14, "5 eV": 8.3}, "plasmonic_quality_−ε1/ε2_at_633_nm": 0.15, "colour_CIELAB": {"L*": 77, "a*": 2, "b*": 3, "C*": 4}, "sunlight_absorbed_by_an_opaque_piece_percent": 39, "daylight_through_a_10_nm_film_percent": 28, "width_of_hyperbolic_range_eV": 0.0, "absorption_of_a_small_sphere_in_water_um2_per_um3": {"400 to 700 nm": 17, "700 to 1350 nm": 5.3}, "mean_interband_ε2_from_800_to_2500_nm": 36}, "structure": {"cell": {"a": 7.43, "b": 3.308, "c": 9.116, "beta": 94.74}, "sites": [["Sc", "2m", 0.2971, 0, 0.5623], ["Sc", "2m", 0.3144, 0, 0.1581], ["Ni", "2n", 0.4267, 0.5, 0.3681], ["In", "1b", 0, 0.5, 0], ["In", "2n", 0.0451, 0.5, 0.3343], ["In", "2n", 0.3455, 0.5, 0.8571]], "relaxed_in": "r²SCAN", "starting_structure": "a calculated one, made by putting other elements into a structure from the Materials Project or the Crystallography Open Database and relaxing it with the learned potential PET-OMat"}, "ground_state": {"method": "r²SCAN", "program": "dft", "energy_above_hull_meV_per_atom": 10, "magnetic_order": "none"}, "notes_on_the_results": {"notes": ["The free electrons' plasma energy is 4.15 eV (5.7 along b, 3.2 nearly perpendicular to the ab plane and 2.9 at 10° from a). The plasmon is given for light polarised in the direction in which the crystal conducts best. That polarisation's ε₁ first rises through zero at 2.38 eV, but with an ε₂ of 11 that is too damped to count as a plasmon. The lowest zero that is sharp, or has little loss, is the plasmon at 12.96 eV.", "For light polarised in the direction in which the crystal conducts best, the ε₂ of the transitions between bands is already over 1 at 0.3 eV, the lowest energy that is looked at, so no onset is given. A clear window, in which it stays under 1 just above the plasmon, is looked for only where the plasmon lies under 5 eV.", "At 633 nm, by axis, ε is −5.8 + 11i along b, −3.3 + 20i nearly perpendicular to the ab plane and 1.8 + 18i at 6° from a. Depending on the polarisation, the reflectance runs from 51 to 57%, a contrast of 7 points by the unrounded values.", "The absorption of a small sphere of it in water has no strong, clear peak between 0.5 and 5 eV, but rises to 62 μm² per μm³ by 5 eV. The sphere's plasmon needs ε₁ near −3.5 and a small ε₂.", "From 1.86 eV to 3.19 eV, ε₁ is negative for one polarisation and positive for another, and that is the widest of several such stretches. But to count as hyperbolic it has to be larger in size than ε₂ in both, and no such range is 0.05 eV wide. Within that stretch it comes nearest at 2.12 eV, where ε is −3.3 + 11i along b and 2.7 + 18i at 22° from a."]}, "run_times": {"this_property": ["r²SCAN single point with independent-particle optics (11 atoms, 270 k-points, 171 bands, k·p interpolation between the k-points): 63 s on 16 vCPUs (AMD EPYC)."]}}